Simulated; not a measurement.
{"formula": "La8PtCu2", "space_group": "C2/m", "property": "electric field gradients and quadrupole couplings", "method": {"name": "r²SCAN", "program": "dft", "known_error": "These runs use's own PAW data, which differ from the ground state's."}, "notes": ["The gradients are for atoms at rest. Vzz is the tensor's principal value of largest size. A coupling is the size of eQVzz/h, for the isotope's tabulated quadrupole moment Q (Stone, IAEA, INDC(NDS)-0833, 2021). A site's number counts its element's sites in the structure's order.", "Spin–orbit coupling is left out, which can move the gradients at and beside Pt. In our tests it moved some heavy elements' by next to nothing, and Bi's in Bi₂Se₃ by over half.", "We haven't compared a gradient at Pt with measurement, so the known error doesn't cover it."], "caution": "Some of these results are doubtful; see the notes after them.", "values": {"sites": {"La1": {"Vzz_1e21_V_per_m2": -12.4, "asymmetry": 0.37, "isotope": "139La", "quadrupole_coupling_size_MHz": 61.8, "highest_NQR_line_MHz": 13.1}, "La2": {"Vzz_1e21_V_per_m2": 4.81, "asymmetry": 0.92, "isotope": "139La", "quadrupole_coupling_size_MHz": 24.0, "highest_NQR_line_MHz": 4.68}, "La3": {"Vzz_1e21_V_per_m2": 4.74, "asymmetry": 0.05, "isotope": "139La", "quadrupole_coupling_size_MHz": 23.6, "highest_NQR_line_MHz": 5.06}, "La4": {"Vzz_1e21_V_per_m2": -1.88, "asymmetry": 0.19, "isotope": "139La", "quadrupole_coupling_size_MHz": 9.37, "highest_NQR_line_MHz": 2.0}, "Pt": {"Vzz_1e21_V_per_m2": 7.6, "asymmetry": 0.57, "Vzz_axis": "along b"}, "Cu": {"Vzz_1e21_V_per_m2": -2.72, "asymmetry": 0.63, "isotope": "63Cu", "quadrupole_coupling_size_MHz": 14.4, "highest_NQR_line_MHz": 7.69}}}, "structure": {"cell": {"a": 18.622, "b": 5.196, "c": 6.954, "beta": 100.96}, "sites": [["La", "4i", 0.0872, 0, 0.4416], ["La", "4i", 0.1669, 0, -0.0296], ["La", "4i", 0.3007, 0, 0.6519], ["La", "4i", 0.4664, 0, 0.2077], ["Pt", "2a", 0, 0, 0], ["Cu", "4i", 0.3104, 0, 0.2495]], "relaxed_in": "r²SCAN", "starting_structure": "a calculated one from the Alexandria database"}, "ground_state": {"method": "r²SCAN", "program": "dft", "energy_above_hull_meV_per_atom": null, "magnetic_order": "none"}, "notes_on_the_results": {"notes": ["By Löwdin's projections in the DFT code, Pt's d orbitals hold 8.95 electrons, and dxy + dx²−y² − (dxz + dyz)/2 − dz² is +0.01, with z along the axis of Vzz. These counts move charge from anions to cations, so they compare only between sites with like neighbours, and to about 0.03 electron. A positive imbalance makes Vzz more positive, but uneven p orbitals, which aren't counted, often outweigh it.", "The gradient at Pt is what is left of large parts that cancel.", "At La1, La2, La3, La4 and Cu, a coarser mesh of k-points may change the gradient by up to a quarter, or by 0.04 × 10²¹ V/m² where it is small.", "Where the asymmetry is near 1, Vzz's sign and axis say little.", "The remaining notes are on the crystal's structure and ground state.", "We don't give the energy above the hull, which is in doubt."]}, "run_times": {"this_property": ["r²SCAN single point with electric field gradients (11 atoms, 648 k-points): 5.6 min on 4 vCPUs (Intel Xeon).", "r²SCAN single point with electric field gradients on a coarser k-mesh as a check (11 atoms, 280 k-points): 93 s on 4 vCPUs (Intel Xeon).", "r²SCAN single point (11 atoms, 280 k-points): 24 s on 16 vCPUs (AMD EPYC).", "Together these used 35 vCPU-minutes."]}}